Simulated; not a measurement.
{"material": "amorphous Al₄₆La₂₄B₁₆Si₁₄ oxide", "nominal_atomic_percent": {"Al": 17.9, "B": 6.23, "La": 9.34, "O": 61.09, "Si": 5.45}, "how_its_cells_were_made": "The learned potential PET-MAD-S 1.6 cooled 6 melts of about 101 atoms (starting temperature 3800 to 4200 K) at 110 to 120 K/ps, with its pressure corrected to DFT's, to 45% of their starting temperature, and then to 300 K in a few ps. VASP, in r²SCAN+rVV10 without spin, then relaxed each glass's atoms and volume at 0 K. Springs kept the hot anions from pairing. So fast a quench leaves more disorder than a real glass has, and the composition may really crystallise or unmix.", "cells": 6, "density": {"method": "The volume that VASP's r²SCAN+rVV10 gave after the learned potential's quench.", "known_error": "It was 4% from the measured density (root mean square) in 45 oxide glasses and dense films.", "g_per_cm3": 3.86}, "thermal_conductivity": {"method": "Calculated by the harmonic theory of Allen and Feldman, in r²SCAN+rVV10 without spin, by our plane-wave PAW DFT code. That relaxed each cell's atoms again at its volume, to 0.003 eV/Å, and found its force constants by perturbation theory, at 500 eV and Γ. They were interpolated to 4×4×4 wavevectors, with the long-ranged forces of the Born charges. A mode's diffusivity sums its couplings to the others by the heat flux, and we gave that sum's delta function a Gaussian's standard deviation of 1.3 to 1.4 meV, which is four spacings of the lower half of the modes. The modes have Bose–Einstein statistics, and the structure is frozen at every temperature. Anharmonicity, the long free paths of sound waves, any electrons' heat and a film's interfaces are left out.", "known_error": "It usually reads low, and it failed its check on films. For about 55 bulk oxide glasses at room temperature, it gave a median 0.8 of the measured value, and 0.65 to 1.1 for eight in ten. About a quarter of those were measured as diffusivities, which we multiplied by our own heat capacities. For 19 oxide and nitride films the median was 0.8 too, but that range was 0.5 to 1.6, and it predicted the changes between one laboratory's films no better than assuming none. In–Zn and In–Ga–Zn oxides read 0.45 to 0.75, and no oxide of Hf or Zr could be checked. Other temperatures are nearly unchecked, and the cold values can be much lower still, as Si₃N₄'s was at 100 K.", "numerical_tests": "In tests on three to fourteen oxide cells each, other k-points, a higher cutoff or HSE06 moved the value at 300 K by under 2%. Twice the atoms moved Al₂O₃'s by 2%, and SiO₂'s by −1 ± 8%. VASP's force constants, with our own sum, agreed within 3% in two cells.", "cautions": ["Some of these results are doubtful; see the notes after them."], "at_300_k_w_per_m_k": 0.802, "its_standard_error_over_the_cells": 0.004, "by_cell_at_300_k_w_per_m_k": {"1": 0.804, "2": 0.816, "3": 0.802, "4": 0.807, "5": 0.796, "6": 0.79}, "thermal_diffusivity_at_300_k_mm2_per_s": 0.378, "by_temperature_w_per_m_k": {"100 K": 0.39, "150 K": 0.549, "200 K": 0.663, "250 K": 0.744, "300 K": 0.802, "400 K": 0.878, "500 K": 0.922, "600 K": 0.95}, "notes_on_the_results": {"cautions": ["In cell 4, some interpolated modes away from Γ are imaginary, and are left out."]}}, "minimum_thermal_conductivity": {"method": "Cahill and Pohl's formula, for comparison, with the speeds of sound from Voigt's averages of VASP's r²SCAN+rVV10 elastic constants. For those a learned potential proposed how the ions follow a strain.", "known_error": "For about 75 oxides and nitrides, the value at 300 K was a median 1.0 times the measured one, and 0.7 to 1.6 for eight in ten. Such cells' Young's moduli average about a fifth under the measured ones, so the speeds are probably a tenth low.", "longitudinal_and_transverse_speeds_km_per_s": [5.65, 3.05], "at_300_k_w_per_m_k": 1.0, "at_high_temperature_w_per_m_k": 1.2}, "thermodynamics": {"method": "Our harmonic sums over the same r²SCAN+rVV10 modes of our DFT code, at constant volume.", "known_error": "They weren't checked against measurements. They leave out anharmonicity, expansion, the glass transition and the configurational entropy.", "heat_capacity_j_per_g_k": {"100 K": 0.212, "150 K": 0.324, "200 K": 0.416, "250 K": 0.491, "300 K": 0.551, "400 K": 0.637, "500 K": 0.693, "600 K": 0.73}, "vibrational_entropy_at_300_k_j_per_k_and_mole_of_atoms": 16.4, "zero_point_energy_mev_per_atom": 90.1}, "vibrations": {"method": "Our sums over the same harmonic r²SCAN+rVV10 modes and Allen–Feldman diffusivities of our DFT code, with the cells pooled. A participation ratio is 1 where all atoms share a mode's energy equally.", "known_error": "They weren't checked against measurements. In four cells of various glasses, VASP's wavenumbers agreed within about 5 cm⁻¹ (root mean square). So small a cell describes the lowest band poorly, and overstates a localised mode's participation ratio.", "columns": ["per cent of the modes", "their mean diffusivity in mm²/s", "per cent of the conductivity at 300 K", "their mean participation ratio at Γ", "per cent of the infrared intensity at Γ, by the Born charges of every cell"], "by_wavenumber_per_cm": {"0 to 100": [7.2, 0.602, 17.4, 0.15, 1.2], "100 to 200": [14.8, 0.458, 26.2, 0.37, 4.5], "200 to 300": [14.1, 0.408, 20.6, 0.44, 5.9], "300 to 400": [12.4, 0.386, 15.4, 0.42, 8.4], "400 to 500": [9.9, 0.316, 8.7, 0.38, 8.4], "500 to 600": [8.7, 0.258, 5.2, 0.32, 9.1], "600 to 700": [7.8, 0.198, 2.9, 0.26, 8.5], "700 to 800": [7.4, 0.167, 1.9, 0.2, 11.7], "800 to 900": [5.3, 0.126, 0.8, 0.11, 10.1], "900 to 1000": [4.9, 0.105, 0.5, 0.08, 8.3], "1000 to 1100": [3.1, 0.103, 0.2, 0.07, 6.4], "1100 to 1200": [1.0, 0.066, 0.0, 0.06, 2.6], "1200 to 1300": [1.2, 0.1, 0.0, 0.04, 4.8], "1300 to 1400": [1.2, 0.07, 0.0, 0.03, 5.3], "1400 to 1500": [0.8, 0.103, 0.0, 0.03, 4.2], "1500 to 1600": [0.1, 0.042, 0.0, 0.02, 0.6]}}, "dielectric_response": {"method": "Perturbation theory in r²SCAN+rVV10 by our DFT code, on a shifted 2×2×2 mesh, with the ions' part from the harmonic modes at Γ. One soft mode can dominate that part in a cell, so these are medians over every cell.", "known_error": "These weren't themselves checked against measurements. In 356 oxide cells both constants were a median 2% above those of a method in VASP, whose static constant erred by about 25% against measured oxides. That one was 1.6 to 1.8 times too high for five of nine films with much La or Zr, and only 0.4 to 0.6 of the four highest measured constants, those of Nb₂O₅, SrTa₂O₆, LaLuO₃ and a bismuth borate.", "electronic_dielectric_constant": 3.01, "static_dielectric_constant": 11.5, "mean_born_charges_e": {"Al": 2.74, "B": 2.21, "La": 3.94, "O": -1.92, "Si": 3.15}}, "run_times": ["r²SCAN+rVV10 relaxation, perturbation theory with a field and Allen–Feldman sums in our DFT code, 6 runs (98 to 103 atoms): 412 to 569 s each on 16 vCPUs (AMD EPYC)."]}